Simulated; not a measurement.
{"series": "Loss of Cl from PbClₙ as a radical, in the gas", "what_changes": "the number of ligands, n", "about": "These values are gathered from the members' own records, and the series may have further members that aren't given here. A pair of members is compared in the methods that have both. The methods disagree on it if two put it in opposite orders, each by more than any stated margin, and it's otherwise too close to tell if one is within that margin. Signs are counted likewise. A percentage is null where the mean size is within the margin. Agreement between methods doesn't show that they're right.", "quantities": [{"quantity": "the reaction's enthalpy at 298 K, in kJ/mol", "methods_and_checks": ["Single points, in Gaussian bases, on PBE0-D3(BJ) structures, with shared vibrational and spin–orbit terms. CCSD(T) is in a triple-zeta basis, with MP2's correction to quadruple zeta. A member may never have been made. The check that follows covers only the members that are marked as within it. On 36 measured main-group bond enthalpies (nearly all to H, halogens or alkyls, and none of them to Ga or In), ωB97M-V is off by a mean of 10 kJ/mol (3.1%), and passes the marks that were set beforehand."], "members": [{"member": "PbCl4", "note": "It's within the check.", "ωB97M-V": 253.8, "PBE0-D3(BJ)": 242.8, "r²SCAN-D4": 238.6, "ωB97M(2)": 256.4, "CCSD(T)": 246.9}, {"member": "PbCl3", "note": "It's within the check.", "ωB97M-V": 105.1, "PBE0-D3(BJ)": 116.3, "r²SCAN-D4": 126.7, "ωB97M(2)": 97.7, "CCSD(T)": 90.3}, {"member": "PbCl2", "note": "It's within the check. PbCl has a degenerate ground state, whose spin–orbit lowering (about 40 kJ/mol to first order) is treated only roughly, and may be missed in part or wholly. Every method shares that error.", "ωB97M-V": 323.9, "PBE0-D3(BJ)": 327.4, "r²SCAN-D4": 332.9, "ωB97M(2)": 323.6, "CCSD(T)": 319.2}, {"member": "PbCl", "note": "It's within the check. PbCl has a degenerate ground state, whose spin–orbit lowering (about 40 kJ/mol to first order) is treated only roughly, and may be missed in part or wholly. Every method shares that error. Pb has a degenerate ground state, whose spin–orbit lowering (about 110 kJ/mol to first order) is treated only roughly, and may be missed in part or wholly. Every method shares that error.", "ωB97M-V": 309.6, "PBE0-D3(BJ)": 310.9, "r²SCAN-D4": 316.1, "ωB97M(2)": 304.8, "CCSD(T)": 298.9}], "agreement": {"margin": 4.0, "all methods": {"on_each_member's_sign": {"agree": 4, "disagree": 0}, "on_each_pair's_order": {"agree": 6, "disagree": 0}}, "PBE0-D3(BJ) against ωB97M-V": {"on_each_member's_sign": {"agree": 4, "disagree": 0}, "on_each_pair's_order": {"agree": 6, "disagree": 0}, "mean_difference": 1.25, "mean_absolute_difference_as_percent_of_the_mean_size": 2.7, "mean_absolute_difference_in_changes_between_members_as_percent_of_their_mean_size": 9.7}, "r²SCAN-D4 against ωB97M-V": {"on_each_member's_sign": {"agree": 4, "disagree": 0}, "on_each_pair's_order": {"agree": 6, "disagree": 0}, "mean_difference": 5.47, "mean_absolute_difference_as_percent_of_the_mean_size": 5.3, "mean_absolute_difference_in_changes_between_members_as_percent_of_their_mean_size": 15.9}, "ωB97M(2) against ωB97M-V": {"on_each_member's_sign": {"agree": 4, "disagree": 0}, "on_each_pair's_order": {"agree": 6, "disagree": 0}, "mean_difference": -2.47, "mean_absolute_difference_as_percent_of_the_mean_size": 1.5, "mean_absolute_difference_in_changes_between_members_as_percent_of_their_mean_size": 4.8}, "CCSD(T) against ωB97M-V": {"on_each_member's_sign": {"agree": 4, "disagree": 0}, "on_each_pair's_order": {"agree": 6, "disagree": 0}, "mean_difference": -9.28, "mean_absolute_difference_as_percent_of_the_mean_size": 3.7, "mean_absolute_difference_in_changes_between_members_as_percent_of_their_mean_size": 4.8}}}, {"quantity": "the length of the bond that breaks, in Å", "methods_and_checks": ["Relaxed in PBE0-D3(BJ), in the DFT code. On 33 measured gas-phase bond lengths, PBE0-D3(BJ) is off by a mean of 0.009 Å (0.5%), and passes the marks that were set beforehand."], "members": [{"member": "PbCl4", "PBE0-D3(BJ)": 2.374}, {"member": "PbCl3", "PBE0-D3(BJ)": 2.444}, {"member": "PbCl2", "PBE0-D3(BJ)": 2.454}, {"member": "PbCl", "PBE0-D3(BJ)": 2.46}]}]}